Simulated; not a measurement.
{"formula": "HfCu4Ag", "space_group": "F-43m", "property": "orbital make-up of the electronic states", "method": {"name": "r²SCAN, with Löwdin's projections of the states", "program": "our DFT code", "known_error": "In our tests on 61 crystals, our DFT code and VASP agreed within 0.05 eV on a centre and 1 point on a share nine times in ten, but another choice of orbitals often changes a share by 10 to 60% of itself, and typically moves a centre by 0.1 eV, or by 0.3 for an early metal's d and 0.7 for a metal's p."}, "notes": ["Our DFT code projects the states on free atoms' orbitals, made orthogonal by Löwdin's method, and our own script averages over energy, so counts and shares are approximate.", "A shell's centre is the mean energy of the middle 80% of its filled states, over all its element's atoms, and its marks are the means around their 10% and 90% points. Its count includes its share of the bonds, so a formally empty shell has one too.", "Energies are from the Fermi level, and states are counted down to −12 eV, or −17 for Hf 5d. A shell may have gaps between its marks, so its centre is a mean and needn't be a level. Weight in a distant band can pull a mark far out, and the centre too.", "Densities of states are of both spins, and are converged to about 5%, except beside narrow peaks and in dips. Those at the Fermi level are averaged over about 0.1 eV, so beside a steep edge they take in its tail.", "These states are calculated without spin–orbit coupling, which would split Hf 5d."], "caution": "Some of these results are doubtful; see the notes after them.", "values": {"filled_shells": {"Hf 5d": {"electrons_per_atom": 3.3, "centre_eV": -2.82, "lower_mark_eV": -6.0, "upper_mark_eV": -0.4}, "Cu 3d": {"electrons_per_atom": 9.7, "centre_eV": -3.28, "lower_mark_eV": -4.7, "upper_mark_eV": -2.1}, "Ag 4d": {"electrons_per_atom": 9.7, "centre_eV": -5.39, "lower_mark_eV": -6.2, "upper_mark_eV": -3.4}}, "states_at_the_fermi_level_per_eV_per_atom": 0.58, "mean_states_per_eV_per_atom_in_ranges_from_the_fermi_level": {"−1.5 to 0 eV": 0.41, "−0.3 to 0 eV": 0.5, "0 to 0.3 eV": 0.45, "0 to 1.5 eV": 0.36}, "shares_at_the_fermi_level_percent": {"Hf 5d": 30, "Cu 3d": 18, "Ag 4d": 2, "the rest": 50}, "states_at_the_fermi_level_per_eV_per_atom_of_its_element": {"Hf 5d": 1.05, "Cu 3d": 0.15, "Ag 4d": 0.057}}, "structure": {"cell": {"a": 6.903}, "sites": [["Hf", "4a", 0, 0, 0], ["Cu", "16e", 0.6246, 0.6246, 0.6246], ["Ag", "4c", 0.25, 0.25, 0.25]], "relaxed_in": "r²SCAN", "starting_structure": "a calculated one from the Open Quantum Materials Database"}, "ground_state": {"method": "r²SCAN", "program": "our DFT code", "energy_above_hull_meV_per_atom": 0, "magnetic_order": "none"}, "notes_on_the_results": {"notes": ["Within 1.5 eV of the Fermi level the density of states, per eV and atom and averaged over about 0.1 eV, is highest (1.04) at the upper end of that range. Within 1.5 eV of the Fermi level it is lowest (0.071) at +0.60 eV.", "The rest of the states lies in shells that aren't named, such as most elements' outer s, or in no orbital, as between the atoms. At the Fermi level it is so large that the named shells are a poor description. Most metals' empty p shells aren't projected on, so their neighbours' counts and shares take in part of that weight."]}, "run_times": {"this_property": ["Our DFT code, r²SCAN single point with density of states (6 atoms, 9×9×9 k-mesh, 17×17×17 k-mesh for the density of states): 28 s on 4 vCPUs (AMD EPYC)."]}}